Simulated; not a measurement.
{"formula": "Cu3AsO4", "space_group": "P-43m", "property": "orbital make-up of the electronic states", "method": {"name": "r²SCAN, with Löwdin's projections of the states", "program": "our DFT code", "known_error": "In our tests on 61 crystals, our DFT code and VASP agreed within 0.05 eV on a centre and 1 point on a share nine times in ten, but another choice of orbitals often changes a share by 10 to 60% of itself, and typically moves a centre by 0.1 eV, or by 0.3 for an early metal's d and 0.7 for a metal's p."}, "notes": ["Our DFT code projects the states on free atoms' orbitals, made orthogonal by Löwdin's method, and our own script averages over energy, so counts and shares are approximate.", "A shell's centre is the mean energy of the middle 80% of its filled states, over all its element's atoms, and its marks are the means around their 10% and 90% points. Its count includes its share of the bonds, so a formally empty shell has one too.", "What a shell has below the lowest energy that is counted, as in the 2s bands of N, O and F, is left out, so its count can be short.", "Energies are from the Fermi level, and states are counted down to −12 eV, or −17 for As 4s. A shell may have gaps between its marks, so its centre is a mean and needn't be a level. Weight in a distant band can pull a mark far out, and the centre too.", "Densities of states are of both spins, and are converged to about 5%, except beside narrow peaks and in dips. Those at the Fermi level are averaged over about 0.1 eV, so beside a steep edge they take in its tail.", "The rest of the states lies in shells that aren't named, such as most elements' outer s, or in no orbital, as between the atoms. Most metals' empty p shells aren't projected on, so their neighbours' counts and shares take in part of that weight.", "The remaining notes are on the crystal's structure and ground state.", "r²SCAN binds monovalent Cu in oxides too weakly against divalent Cu and the metal, by about 0.1 eV for each Cu atom in our test against measurement. So it makes Cu₂O unstable against CuO and Cu, though the real one is stable.", "r²SCAN puts Cu's and Ag's filled d levels too high, so such a compound's gap is typically 0.8 to 1.5 eV too narrow, and can close."], "structure": {"cell": {"a": 4.577}, "sites": [["Cu", "3c", 0, 0.5, 0.5], ["As", "1a", 0, 0, 0], ["O", "4e", 0.2167, 0.2167, 0.2167]], "relaxed_in": "r²SCAN", "starting_structure": "a calculated one from the Open Quantum Materials Database"}, "values": {"filled_shells": {"Cu 3d": {"electrons_per_atom": 9.8, "centre_eV": -1.15, "lower_mark_eV": -2.6, "upper_mark_eV": -0.5}, "As 4s": {"electrons_per_atom": 0.6, "centre_eV": -11.74, "lower_mark_eV": -12.0, "upper_mark_eV": -6.0}, "As 4p": {"electrons_per_atom": 1.3, "centre_eV": -8.13, "lower_mark_eV": -8.7, "upper_mark_eV": -3.7}, "O 2p": {"electrons_per_atom": 5.0, "centre_eV": -6.29, "lower_mark_eV": -8.9, "upper_mark_eV": -3.7}}, "states_at_the_fermi_level_per_eV_per_atom": 0.27, "mean_states_per_eV_per_atom_in_ranges_from_the_fermi_level": {"−1.5 to 0 eV": 1.95, "−0.3 to 0 eV": 0.95, "0 to 0.3 eV": 0.079, "0 to 1.5 eV": 0.089}, "shares_at_the_fermi_level_percent": {"Cu 3d": 75, "O 2p": 19, "the rest": 5}, "states_at_the_fermi_level_per_eV_per_atom_of_its_element": {"Cu 3d": 0.55, "As 4s": 0.007, "As 4p": 0.007, "O 2p": 0.1}}, "ground_state": {"method": "r²SCAN", "program": "our DFT code", "energy_above_hull_meV_per_atom": 161, "magnetic_order": "none"}, "notes_on_the_results": {"notes": ["Within 1.5 eV of the Fermi level the density of states, per eV and atom and averaged over about 0.1 eV, is highest (4.06) at −0.80 eV. It stays above half of that from −1.68 to −0.68 eV. Within 1.5 eV of the Fermi level it is lowest (0.045) at +0.25 eV."]}, "run_times": {"this_property": ["Our DFT code, r²SCAN single point with density of states (8 atoms, 8×8×8 k-mesh, 14×14×14 k-mesh for the density of states): 19 s on 4 vCPUs (AMD EPYC)."]}}